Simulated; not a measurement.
{"formula": "Pt5AlSn", "space_group": "P4/mmm", "property": "optical response and colour of a metal", "method": {"name": "r²SCAN", "program": "dft", "known_error": "In our tests on 21 metals, its reflectance near 633 nm missed the measured one by 4 percentage points in the median, but by 19 to 28 in copper, TiN and AuAl₂, and in an earlier test by 38 in VN."}, "notes": ["The spectrum is that of independent particles, without local fields or spin–orbit coupling. The free electrons' damping isn't calculated, but taken as 0.1 eV. The transitions between bands are smeared by 0.1 eV, and their lifetimes, which would smooth peaks and dips, are left out.", "A reflectance is a flat surface's at normal incidence, and the colour is that of its mirror reflection in daylight. They and ε are means over polarisations. The film is free-standing and has that mean ε, and the sunlight is AM1.5G. The sphere is far smaller than the wavelength, and a value for a range is a mean over photon energy. The dip is the lowest clear local minimum from 390 to 750 nm, and its place is only rough.", "The lowest plasmon is taken as the first energy at which ε₁ rises through zero with an ε₂ under 2, or under 5 if that zero is sharp."], "values": {"unscreened_plasma_energy_of_free_electrons_eV": 4.39, "least_unscreened_plasma_energy_over_polarisations_eV": 4.13, "polarisation_of_plasmon_and_onset": "none, as they are those of the mean ε", "lowest_plasmon_eV": null, "interband_onset_eV": null, "reflectance_percent": {"450 nm": 68, "550 nm": 60, "633 nm": 63, "650 nm": 63}, "permittivity_at_633_nm": {"ε1": -4.3, "ε2": 28}, "dip_in_reflectance": {"wavelength_nm": 540, "reflectance_percent": 60}, "interband_ε2": {"0.5 eV": 24, "0.75 eV": 20, "1 eV": 29, "1.25 eV": 49, "1.5 eV": 52, "2 eV": 28, "3 eV": 13, "5 eV": 6.5}, "plasmonic_quality_−ε1/ε2_at_633_nm": 0.15, "colour_CIELAB": {"L*": 83, "a*": 3, "b*": -5, "C*": 5}, "sunlight_absorbed_by_an_opaque_piece_percent": 36, "daylight_through_a_10_nm_film_percent": 15, "width_of_hyperbolic_range_eV": 0.0, "absorption_of_a_small_sphere_in_water_um2_per_um3": {"400 to 700 nm": 11, "700 to 1350 nm": 2.9}, "mean_interband_ε2_from_800_to_2500_nm": 36}, "structure": {"cell": {"a": 3.93, "c": 7.573}, "sites": [["Pt", "1a", 0, 0, 0], ["Pt", "4i", 0, 0.5, 0.2506], ["Al", "1c", 0.5, 0.5, 0], ["Sn", "1b", 0, 0, 0.5]], "relaxed_in": "r²SCAN", "starting_structure": "a guess, made by putting other elements into a known structure and scaling its cell"}, "ground_state": {"method": "r²SCAN", "program": "dft", "energy_above_hull_meV_per_atom": 44, "magnetic_order": "none"}, "notes_on_the_results": {"notes": ["The free electrons' plasma energy is 4.39 eV (4.5 across c and 4.1 along c). The mean ε₁ first rises through zero at 0.75 eV, but with an ε₂ of 25 that is too damped to count as a plasmon. The mean ε has no plasmon up to 24 eV.", "Up to 8 eV, the mean ε₂ of the transitions between bands has a local peak of 57 at 1.4 eV. It is already over 1 at 0.3 eV, the lowest energy that is looked at, so no onset is given.", "At 633 nm, depending on the polarisation, it reflects 60% across c and 68% along c, a contrast of 7 points by the unrounded values.", "The absorption of a small sphere of it in water has no strong, clear peak between 0.5 and 5 eV, but rises to 74 μm² per μm³ by 5 eV. The sphere's plasmon needs ε₁ near −3.5 and a small ε₂.", "From 6.14 eV to 6.65 eV, ε₁ is negative for one polarisation and positive for another, and that is the widest of several such stretches. But to count as hyperbolic it has to be larger in size than ε₂ in both, and no such range is 0.05 eV wide. Within that stretch it comes nearest at 6.25 eV, where ε is −0.49 + 5.4i across c and 0.43 + 4.4i along c."]}, "run_times": {"this_property": ["r²SCAN single point with independent-particle optics (7 atoms, 486 k-points, 117 bands, k·p interpolation between the k-points): 77 s on 4 vCPUs (AMD EPYC)."]}}